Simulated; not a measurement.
{"property": "core-level binding energies and their shifts (XPS)", "surface": "AlN(10-10), with one NH₂ on each top Al and one H on each top N", "species": "What this step leaves on the surface.", "step": "First ligand exchange, on AlN(10-10), with one NH₂ on each top Al and one H on each top N: SiMe₃(NMe₂) binds at N–H and loses NMe₂ as HNMe₂", "equation": "N–H* + SiMe₃(NMe₂) → N–SiMe₃* + HNMe₂", "notation": "A star marks what is bound to the surface. Me is methyl and NMe₂ is dimethylamido.", "molecules": ["SiMe₃(NMe₂), (dimethylamino)trimethylsilane (DMATMS)", "HNMe₂, dimethylamine"], "structure_from": "r²SCAN+rVV10 in our DFT code relaxed it, after a search with a learned potential. In that functional the step's energy is -0.23 eV, where a negative one is downhill. That doesn't show that the step occurs, and the product may have lower forms.", "series": ["Core levels after a step on several surfaces: SiMe₃(NMe₂) binds at X–H and loses NMe₂ as HNMe₂, changing the surface", "Core levels after a step on AlN(10-10), with one NH₂ on each top Al and one H on each top N: a precursor of Si binds at N–H and loses NMe₂ as HNMe₂, changing the rest of the precursor"], "slab": "The slab was cut from the bulk crystal, with 4 bilayers and the same ending on its back. That and the lowest 2 bilayers are held. The best arrangements from annealing with the learned potential PET-MAD-S were at most 0.01 eV lower in DFT. Here its cell has 48 Al, 60 N, 44 H, Si and 3 C in all, on 0.93 nm², which makes 1.08 of the added species per nm².", "definition": "A binding energy is the energy that takes one electron out of that atom's core shell, with the other electrons relaxed and the nuclei held, as in the main line of an X-ray photoelectron spectrum (XPS). It counts from the clean face's vacuum level, with the substrate's own lines held where they are on the clean face, as spectra are aligned in practice. A measured spectrum counts from the sample's Fermi level, and so lies several eV lower, so it's the distances between the lines here, the substrate's included, that compare with one. A shift is this line less the other, so that a positive one is a higher binding energy. Its initial-state part is the change in the depth of the shell's Kohn–Sham level without a hole, and its final-state part is the rest, which is negative where the hole is better screened. Satellites, multiplets and vibrations are left out.", "method": "Plane-wave PAW DFT in VASP 6.6.1, in r²SCAN, HSE06 and PBEsol, all on that one structure, with a cutoff of 450 eV, real-space projectors, Gaussian smearing of 0.05 eV, the Γ point, and the Coulomb kernel cut off across the vacuum. The PAW files are Al_GW, N_GW, H, Si_GW and C. Each energy is the difference of two self-consistent total energies, with and without the hole (ΔSCF). The hole is spherical and has no spin, and the rest of the core is frozen. The runs have no spin. The electron leaves the slab. Our own classical correction turns the thin slab, with a hole in every cell, into a thick solid with one hole. It treats the hole as a charge in a layered dielectric (after Komsa and Pasquarello, Phys. Rev. Lett. 110, 095505, 2013), whose permittivity is the slab's own answer to a field in r²SCAN. With a hole the bands' fillings are held, with few or no empty bands, so VASP's warnings of too few bands and of their order are expected. The energy is minimised until a step gains under 3 meV, or for at most 16 steps (twice, if those still gain over 30), in PBEsol from the ground state's orbitals, and then in each other functional from the last one's. That aims at the state which grows out of the ground state, though where the hole pulls an empty level down, electrons can drift into it. Charges are Bader's, from critic2, and count the hole's own. They're only a rough guide to a shift, since a hole makes its atom's basin swell, and the border between two atoms of one element moves easily. So a species' gain of Bader electrons overstates what the hole draws from the slab, most of all where its atom is bonded to the surface. A bond here is a distance within about 0.4 Å of the sum of two covalent radii. For H that is 0.3 Å, so a line's fragment may be named without an H that bridges to the surface.", "scale": "The calculation gives only differences, so each functional is made to match one measured line of each element, which no shift depends on: Si 2p3/2 at 107.1 eV in SiH4 gas (our estimate from the 107.3 eV that Ozaki et al., 2016 give for Si 2p, which we take for the doublet's centre); C 1s at 290.84 eV in CH4 gas (as given by Wang and Chong, 2025); N 1s at 405.52 eV in NH3 gas (as given by Jana and Herbert, 2023); Al 2p3/2 at 72.7 eV from the Fermi level in aluminium (as given by Preobrajenski et al., 2021), with HSE06 made to match r²SCAN on AlCl3 gas instead. ", "known_errors": "Our lab check was on OH, water and small molecules on oxides, half of them on TiO₂. r²SCAN missed 14 measured shifts between two lines of one element in one sample by 0.30 eV on average, or 11% of their mean size (HSE06 by 0.31 eV and PBEsol by 0.29 eV), and by 1.1 at most, and had the right sign in 14 of the 14 of 0.2 eV or more. It missed 4 distances between lines of unlike elements by 0.34 eV on average, or 0.16% (HSE06 by 0.26 eV and PBEsol by 0.53 eV), and by 0.5 at most. That met our own marks. It had no case like this one, with such a species on this sort of substrate, so these values' errors may be larger. The scale of Al is set in a metallic crystal, and carries over to other materials less well. On such scales r²SCAN's binding energies of gases were off from measurements by -0.1 to +0.1 eV for Sn, -1.2 to -0.3 eV for Ti, -1.1 to -0.3 eV for Cr, +0.3 to +0.4 eV for Fe and +0.2 to +0.9 eV for Co (at most 0.3%), and no other element was tested. A distance between such a line and another element's has that error too, and shifts between like compounds should be surer. On the molecules by which we chose the PAW files, r²SCAN's shifts differed on average from those of all-electron PySCF, whose whole core relaxes, by 0.18 eV for Si (7%; 6 molecules; 0.11 eV in the final-state part alone), 0.05 eV for C (1%; 10 molecules; 0.03 eV in the final-state part alone), 0.04 eV for N (1%; 8 molecules; 0.02 eV in the final-state part alone) and 0.15 eV for Al (6%; 6 molecules; 0.09 eV in the final-state part alone). In tests on a few insulators and semiconductors, a line moved by 0.03 eV on average and 0.16 at most with the holes twice as far apart, at the same coverage (21 holes, in PBEsol); by 0.03 eV on average and 0.10 at most with a thicker slab (9 holes, in PBEsol); by 0.01 eV on average and 0.08 at most with a finer k-mesh (15 holes, in PBEsol); by 0.03 eV on average and 0.13 at most with a cutoff of 600 eV and exact projectors (9 holes, in r²SCAN). Between our thin slabs of one compound, the distance of the substrate's own lines from each other varies by up to about 0.4 eV (0.7 in SrTiO₃). No shift of a surface species from a free molecule was checked against measurements, and such a one also has the error of the face's vacuum level. The lines are for this coverage, and include the field of the species in the other cells. In three PBEsol tests outside metals, a quarter of the coverage moved a line by 0.14 to 0.37 eV, or 14 to 27% of the species' change to the vacuum level. A line also depends on its structure: bonds 0.02 Å shorter moved one molecule's Hf 4f by 0.22 eV.", "substrate": {"about": "Its own lines are of a hole on one atom near the clean slab's middle, which is only 6 Å under its outermost atoms, moved by their initial-state shifts to the mean of that element's atoms there.", "binding_energy_eV": {"Al 2p3/2": {"r²SCAN": 77.44, "HSE06": 77.36, "PBEsol": 77.21}, "N 1s": {"r²SCAN": 400.87, "HSE06": 400.94, "PBEsol": 400.94}}, "electronic_permittivity_in_the_slab's_middle_in_r²SCAN": 4.1, "change_of_the_vacuum_level_from_the_clean_face's_in_r²SCAN_eV": 0.17}, "lines": [{"line": "Si 2p3/2", "atom": "Si1", "which_is": "Si in C3H9Si, bonded to 3 C, and to N of the surface", "atoms_like_it_with_itself": 1, "bond_lengths_ang": {"C": [1.87, 1.88, 1.89], "surface N": [1.73]}, "height_over_the_clean_face's_outermost_heavy_atom_ang": 1.6, "binding_energy_eV": {"r²SCAN": 104.66, "HSE06": 104.68, "PBEsol": 104.59}, "shifts": [{"from": "free SiMe3(NMe2)'s Si bonded to N and 3 C", "eV": {"r²SCAN": -1.2, "HSE06": -1.2, "PBEsol": -1.27}, "initial-state_part_in_r²SCAN_eV": -0.2, "final-state_part_in_r²SCAN_eV": -1.0}], "in_r²SCAN": {"bader_charge_without_and_with_the_hole_e": [2.87, 2.15], "species'_gain_of_bader_electrons_with_the_hole": 0.32, "correction_for_the_hole's_images_already_included_eV": 4.26}}, {"line": "C 1s", "atom": "C2", "which_is": "C in C3H9Si, bonded to 3 H and Si", "atoms_like_it_with_itself": 3, "bond_lengths_ang": {"H": [1.09, 1.09, 1.09], "Si": [1.89]}, "height_over_the_clean_face's_outermost_heavy_atom_ang": 2.0, "binding_energy_eV": {"r²SCAN": 288.34, "HSE06": 288.37, "PBEsol": 288.32}, "shifts": [{"from": "free SiMe3(NMe2)'s C bonded to 3 H and Si", "eV": {"r²SCAN": -1.34, "HSE06": -1.33, "PBEsol": -1.42}, "initial-state_part_in_r²SCAN_eV": -0.25, "final-state_part_in_r²SCAN_eV": -1.09}], "in_r²SCAN": {"bader_charge_without_and_with_the_hole_e": [-0.68, -1.37], "species'_gain_of_bader_electrons_with_the_hole": 0.11, "correction_for_the_hole's_images_already_included_eV": 4.32}}, {"line": "N 1s", "atom": "N3", "which_is": "surface N bonded to H and Al, and to Si of the species", "atoms_like_it_with_itself": 1, "bond_lengths_ang": {"H": [1.02], "Al": [1.84], "species Si": [1.73]}, "hydrogen_bonds": ["accepted from N, 2.30 Å from the H", "donated to N, 2.33 Å from the H"], "height_over_the_clean_face's_outermost_heavy_atom_ang": 0.1, "binding_energy_eV": {"r²SCAN": 401.24, "HSE06": 401.26, "PBEsol": 401.29}, "shifts": [{"from": "the substrate's own line", "eV": {"r²SCAN": 0.37, "HSE06": 0.32, "PBEsol": 0.34}, "initial-state_part_in_r²SCAN_eV": -0.18, "final-state_part_in_r²SCAN_eV": 0.55}], "in_r²SCAN": {"bader_charge_without_and_with_the_hole_e": [-1.96, -1.55], "correction_for_the_hole's_images_already_included_eV": 4.02}}], "agreement_of_the_functionals": {"shifts_whose_sign_they_agree_on": 3, "shifts_whose_sign_they_disagree_on": 0, "their_mean_span": "0.07 eV, or 7% of the shifts' mean size"}, "clean_face's_top_atoms'_binding_energies_in_r²SCAN_eV": ["N bonded to 2 H and Al, 0.0 Å deep: 401.86", "N bonded to H and 3 Al, 1.8 Å deep: 401.85", "N bonded to 4 Al, 2.7 Å deep: 400.91"], "structure": {"about": "In Å, with z along the outward normal. The atoms with lines are numbered, and the rest of the species and the slab's nearest atoms follow.", "cell_ang": [[10.556, 0.0, 0.0], [-4.685, 8.773, 0.0], [0.0, 0.0, 28.0]], "atoms": ["Si1 0.00 0.00 0.00", "C2 0.82 1.65 0.42", "N3 0.47 -0.66 -1.54", "H 0.77 2.37 -0.40", "H 0.30 2.09 1.28", "H 1.87 1.55 0.71", "C -1.85 0.30 0.10", "H -2.05 1.13 0.79", "H -2.39 -0.57 0.47", "H -2.29 0.57 -0.86", "C 0.51 -1.21 1.34", "H 0.01 -2.17 1.21", "H 0.27 -0.84 2.34", "H 1.59 -1.39 1.30", "H 1.46 -0.89 -1.46", "Al 0.10 -0.34 -3.31", "H 2.70 0.72 -0.87", "H -3.66 2.21 -1.31", "H 3.00 6.56 -0.90", "H -3.77 0.18 -2.51", "H 4.56 6.67 -1.34", "H -0.91 3.72 -1.31", "H -1.02 1.69 -2.52", "H 1.73 3.10 -2.51", "H 1.35 -2.79 -2.49", "N 3.65 6.36 -1.65", "N -4.61 2.09 -1.62", "N 0.87 4.99 -1.62", "N 3.30 0.53 -1.66", "N -3.54 -0.17 -3.45", "H 0.30 5.30 -0.85", "H 1.84 5.03 -1.32", "N -0.82 1.31 -3.45", "N 1.73 -0.14 -4.27", "N -1.86 3.55 -1.62", "H -2.48 3.77 -0.85", "N -1.00 -1.59 -4.26", "N 1.53 -3.09 -3.45"]}, "run_times": ["the ground state of a slab in VASP, in PBEsol and then r²SCAN and then HSE06, with its answer to a field (156 atoms): 692 s on 16 vCPUs (Intel Xeon).", "a core hole of a slab in VASP, in PBEsol and then r²SCAN and then HSE06, 3 runs (156 atoms): 468 to 628 s each on 16 vCPUs (AMD EPYC, Intel Xeon)."]}